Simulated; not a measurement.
{"formula": "In4I3Br", "space_group": "P2/c", "property": "Bader charges", "method": {"name": "r²SCAN+rVV10, with Bader's analysis of the density", "program": "our DFT code", "known_error": "In our tests on over 100 crystals, our DFT code's and VASP's mean charges of an element differed by 0.01 e in the median, and by about 0.3 e at most, in perchlorates, where our DFT code's match a calculation with all the electrons."}, "notes": ["A Bader charge is not an oxidation state: in a salt it's usually smaller, and in an alloy it also counts how the atoms share the space.", "Our own script averages the atoms' charges, and gives any maximum of the density on a bond between two like atoms of a non-metal or metalloid to those atoms.", "The values leave out spin–orbit coupling.", "The remaining notes are on the crystal's structure and ground state.", "The gap of a halide in r²SCAN+rVV10 is typically 25 to 35% too narrow, by our tests."], "caution": "The crystal's structure or ground state is in some doubt; see the notes after the results.", "structure": {"cell": {"a": 8.106, "b": 10.66, "c": 7.392, "beta": 115.61}, "sites": [["In", "4g", 0.2836, 0.1463, 0.0608], ["In", "4g", 0.2331, 0.3629, 0.433], ["I", "2e", 0, 0.0503, 0.25], ["I", "2e", 0, 0.6442, 0.25], ["I", "2f", 0.5, 0.8581, 0.25], ["Br", "2f", 0.5, 0.4669, 0.25]], "relaxed_in": "r²SCAN+rVV10", "starting_structure": "a calculated one from the Alexandria database"}, "values": {"mean_charges_e": {"In": 0.63, "I": -0.61, "Br": -0.69}, "mean_basin_volumes_Å3": {"In": 29.4, "I": 44.9, "Br": 35.6}}, "ground_state": {"method": "r²SCAN+rVV10", "program": "our DFT code", "energy_above_hull_meV_per_atom": 35, "magnetic_order": "none"}, "notes_on_the_results": {"notes": ["The remaining notes are on the crystal's structure and ground state.", "The crystal's relaxation moved far from the starting structure."]}, "run_times": {"this_property": ["Our DFT code, r²SCAN+rVV10 single point with Bader charges (16 atoms, 72 k-points): 32 s on 16 vCPUs (Intel Xeon)."]}}